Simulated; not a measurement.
{"formula": "LaAu4Cd2", "space_group": "I4/mmm", "property": "plasma frequency and Fermi velocity", "method": {"name": "r²SCAN", "program": "The DFT code and BoltzTraP2 26.3.1", "known_error": "In our tests on 28 metals, its plasma frequencies missed the measured ones by 13% in the median and were mostly too high, most of all in the magnets Fe and FeSn, at 1.7 and 2.6 times the measured."}, "notes": ["BoltzTraP2 interpolated the bands from 351 irreducible k-points. The sums over the Fermi surface are at 300 K, without spin–orbit coupling. The plasma frequency is Drude's, unscreened. All electrons are taken to have one mean free path λ, which isn't calculated. Correlations that make electrons heavier are left out."], "values": {"plasma_frequency_eV": 5.01, "rms_fermi_velocity_1e5_m_per_s": 7.09, "resistivity_times_mean_free_path_1e-16_ohm_m2": 15.0, "lowest_plasma_frequency_eV": 4.91, "highest_plasma_frequency_eV": 5.21, "resistivity_times_mean_free_path_along_best_axis_1e-16_ohm_m2": 14.1, "resistivity_times_mean_free_path_along_worst_axis_1e-16_ohm_m2": 15.5}, "structure": {"cell": {"a": 7.217, "c": 5.592}, "sites": [["La", "2a", 0, 0, 0], ["Au", "8h", 0.3053, 0.3053, 0], ["Cd", "4d", 0, 0.5, 0.25]], "relaxed_in": "r²SCAN", "starting_structure": "a calculated one, made by putting other elements into a structure from the Materials Project or the Crystallography Open Database and relaxing it with the learned potential PET-OMat"}, "ground_state": {"method": "r²SCAN", "program": "dft", "energy_above_hull_meV_per_atom": 0, "magnetic_order": "none"}, "notes_on_the_results": {"notes": ["The plasma frequency is 4.91 eV in the ab plane and 5.21 along c, with a root mean square of 5.01. On their own k-mesh, these sums have 0.40 states per eV and atom at the Fermi level.", "The resistivity times λ is 15.5 × 10⁻¹⁶ Ω m² in the ab plane and 14.1 along c, with a harmonic mean of 15.0."]}, "run_times": {"this_property": ["r²SCAN single point with band energies, 2 runs (7 atoms, 7×7×7 k-mesh): 16 s (bands at 60 k-points) and 24 s (bands at 150 k-points) on 4 vCPUs (Intel Xeon).", "r²SCAN single point with band energies, 3 runs (7 atoms, 7×7×7 k-mesh): from 14 s (bands at 351 k-points) to 22 s (bands at 320 k-points) on 16 vCPUs (Intel Xeon), summing to 52 s.", "BoltzTraP2, band interpolation and Boltzmann transport, 3 runs (7 atoms, 4 bands): from 11 s (351 irreducible k-points) to 14 s (60 irreducible k-points) on 4 vCPUs (AMD EPYC), summing to 38 s.", "Together these used 19 vCPU-minutes."]}}